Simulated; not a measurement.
{"formula": "LiBaYTe3", "space_group": "Cmcm", "property": "band gap", "method": {"name": "HSE06, without phonons or spin–orbit coupling, but for the values that name the coupling", "program": "dft", "known_error": "In our tests on 150 semiconductors to which it gave 1 to 4 eV, HSE06 missed the measured gap by 0.3 eV on average, and was up to about 1 eV too narrow in ionic ones."}, "notes": ["The change that spin–orbit coupling makes to the gap is from HSE06 made self-consistent with it.", "In our tests on 16 gaps under 4 eV, HSE06 with the coupling was 0.2 eV narrower than measured on average, and it can be 1 eV narrower in an ionic crystal.", "Coordinates of k are in the reciprocal axes of the conventional cell."], "values": {"band_gap_eV": 1.56, "gap_type": "indirect", "valence_top_at": "Γ", "conduction_bottom_at": "zone-boundary point k = (0, 1, 0)", "least_direct_gap_eV": 1.78, "least_direct_gap_at": "zone-boundary point k = (0, 1, 0)", "band_gap_with_spin_orbit_eV": 1.28, "least_direct_gap_with_spin_orbit_eV": 1.63}, "structure": {"cell": {"a": 4.524, "b": 14.853, "c": 11.422}, "sites": [["Li", "4c", 0, 0.4712, 0.25], ["Ba", "4c", 0, 0.75, 0.25], ["Y", "4a", 0, 0, 0], ["Te", "4c", 0, 0.0733, 0.25], ["Te", "8f", 0, 0.3631, 0.0564]], "relaxed_in": "r²SCAN+rVV10", "starting_structure": "a calculated one, made by putting other elements into a structure from the Materials Project or the Crystallography Open Database and relaxing it with the learned potential PET-OMat"}, "ground_state": {"method": "r²SCAN+rVV10", "program": "dft", "energy_above_hull_meV_per_atom": 0, "band_gap_eV": 1.23, "band_gap_with_spin_orbit_eV": 0.98, "magnetic_order": "none"}, "run_times": {"this_property": ["HSE06 single point (12 atoms, 48 k-points): 25 s on 32 vCPUs (AMD EPYC).", "HSE06 single point (12 atoms, 12 k-points): 13 s on 16 vCPUs (Intel Xeon).", "HSE06+SOC single point (12 atoms, 12 k-points): 48 s on 16 vCPUs (AMD EPYC).", "Together these used 30 vCPU-minutes."]}}